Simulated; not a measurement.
{"formula": "Ca2YRh4Sb3", "space_group": "P-4m2", "property": "Bader charges", "method": {"name": "r²SCAN, with Bader's analysis of the density", "program": "our DFT code", "known_error": "In our tests on over 100 crystals, our DFT code's and VASP's mean charges of an element differed by 0.01 e in the median, and by about 0.3 e at most, in perchlorates, where our DFT code's match a calculation with all the electrons."}, "notes": ["Sites are numbered by element in the order of the structure's list, and are given only where an element's atoms differ by 0.05 e or more.", "A Bader charge is not an oxidation state: in a salt it's usually smaller, and in an alloy it also counts how the atoms share the space.", "Our own script averages the atoms' charges, and gives any maximum of the density on a bond between two like atoms of a non-metal or metalloid to those atoms.", "Electrons between the atoms, as in an electride, count as an atom's unless the density has a maximum there.", "The values leave out spin–orbit coupling."], "structure": {"cell": {"a": 4.368, "c": 11.351}, "sites": [["Ca", "2g", 0, 0.5, 0.2685], ["Y", "1a", 0, 0, 0], ["Rh", "1c", 0.5, 0.5, 0.5], ["Rh", "1d", 0, 0, 0.5], ["Rh", "2g", 0, 0.5, 0.8533], ["Sb", "1b", 0.5, 0.5, 0], ["Sb", "2g", 0, 0.5, 0.6294]], "relaxed_in": "r²SCAN", "starting_structure": "a calculated one from the Alexandria database"}, "values": {"mean_charges_e": {"Ca": 1.43, "Y": 1.55, "Rh": -0.94, "Sb": -0.21}, "charges_of_unlike_sites_e": {"Rh1": -0.62, "Rh2": -0.64, "Rh3": -1.26, "Sb1": -0.56, "Sb2": -0.04}, "mean_basin_volumes_Å3": {"Ca": 14.6, "Y": 15.4, "Rh": 24.0, "Sb": 25.4}}, "ground_state": {"method": "r²SCAN", "program": "our DFT code", "energy_above_hull_meV_per_atom": 66, "magnetic_order": "none"}, "run_times": {"this_property": ["Our DFT code, r²SCAN single point with Bader charges (10 atoms, 384 k-points): 77 s on 4 vCPUs (Intel Xeon)."]}}